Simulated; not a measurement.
{"formula": "Y3IrGa3", "space_group": "C2/m", "property": "Mössbauer parameters", "of": {"nucleus": "193Ir"}, "method": {"name": "r²SCAN", "program": "dft", "known_error": "These runs use's own PAW data, which differ from the ground state's."}, "notes": ["Spin–orbit coupling is left out, which can move the gradients at and beside Ir. In our tests it moved some heavy elements' by next to nothing, and Bi's in Bi₂Se₃ by over half."], "structure": {"cell": {"a": 10.829, "b": 4.282, "c": 14.052, "beta": 109.67}, "sites": [["Y", "4i", 0.028, 0, 0.3825], ["Y", "4i", 0.1051, 0, 0.922], ["Y", "4i", 0.2373, 0, 0.238], ["Ir", "4i", 0.2537, 0, 0.6014], ["Ga", "4i", 0.3616, 0, 0.4625], ["Ga", "4i", 0.3923, 0, 0.9241], ["Ga", "4i", 0.4666, 0, 0.7658]], "relaxed_in": "r²SCAN", "starting_structure": "a calculated one from the Alexandria database"}, "values": {"sites": {"Ir": {"isomer_shift_mm_per_s": 0.65, "quadrupole_splitting_mm_per_s": -3.36, "Vzz_1e21_V_per_m2": -20.7, "asymmetry": 0.57, "Vzz_axis": "at 60° to its shortest bond (to Ga)"}}}, "ground_state": {"method": "r²SCAN", "program": "dft", "energy_above_hull_meV_per_atom": 12, "magnetic_order": "none"}, "notes_on_the_results": {"notes": ["The parameters are for atoms at rest. Velocities are for the γ ray of 73 keV. The splitting has the sign of eQVzz, for the ground level's tabulated quadrupole moment Q of +751 mb (Stone, IAEA, INDC(NDS)-0833, 2021).", "By Löwdin's projections in the DFT code, Ir's d orbitals hold 8.08 electrons, and dxy + dx²−y² − (dxz + dyz)/2 − dz² is −0.01, with z along the axis of Vzz. These counts move charge from anions to cations, so they compare only between sites with like neighbours, and to about 0.03 electron. A positive imbalance makes Vzz more positive, but uneven p orbitals, which aren't counted, often outweigh it.", "The isomer shift is against Ir metal, from the density at the nucleus by a straight line that is fitted to the measured shifts of 7 sites. So few sites make the known error itself unsure, and five of them are complex ions, which we calculated in salts of our own choice."]}, "run_times": {"this_property": ["r²SCAN single point with electric field gradients (14 atoms, 735 k-points): 50 s on 16 vCPUs (Intel Xeon).", "r²SCAN single point with electric field gradients on a coarser k-mesh as a check (14 atoms, 288 k-points): 68 s on 4 vCPUs (Intel Xeon).", "r²SCAN single point (14 atoms, 288 k-points): 16 s on 16 vCPUs (AMD EPYC).", "Together these used 22 vCPU-minutes."]}}